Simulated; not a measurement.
{"formula": "InIBr4", "space_group": "C2/c", "property": "relaxed structure and formation energy", "method": {"name": "r²SCAN+rVV10", "program": "dft", "known_error": "On layered crystals in our tests, it missed measured formation enthalpies by 0.08 eV per atom and volumes by 1.9% on average. Its competing phases and elements may have used any of our builds. Put on one zero, their energies agreed within 0.13 meV per atom in nine of ten, but about one magnetic run in fifty ended in another state."}, "notes": ["A learned potential took the relaxation's first steps, and DFT finished it. No distortion of lower symmetry was looked for, except any that an order of spins or orbitals brings, so the crystal may be unstable against one.", "The values with spin–orbit coupling rest on a further run, with no atom moved. All the others leave it out.", "The hull is built from a list of measured and predicted phases of these elements, in the same method. Most of those were relaxed by a learned potential and then loosely by DFT, which in a few left the potential's cell as it was.", "A label such as Br1 counts that element's sites, in the structure's order.", "The formation energy is relative to fcc In, solid I₂ and solid Br₂.", "Our list of phases has no other structure of this formula, so none was compared.", "The gap of a halide in r²SCAN+rVV10 is typically 25 to 35% too narrow, by our tests.", "With spin–orbit coupling a gap in r²SCAN+rVV10 is usually too narrow, so it needn't be nearer the real one than the gap without."], "values": {"formation_energy_eV_per_atom": -0.639, "energy_above_hull_meV_per_atom": 56, "cohesive_energy_eV_per_atom": 2.31, "band_gap_eV": 2.25, "gap_is_direct": false, "least_direct_gap_eV": 2.44, "density_g_per_cm3": 3.93, "volume_Å3_per_atom": 39.5, "magnetic_order": "none", "formation_energy_with_spin_orbit_eV_per_atom": -0.639, "band_gap_with_spin_orbit_eV": 2.12, "least_direct_gap_with_spin_orbit_eV": 2.31, "dimensions_of_bonding": 2, "is_polar": false, "nearest_neighbours_Å": {"In–Br": 2.68, "I–Br": 2.71}, "neighbours": {"In": "6 Br (2 at 2.68 and 4 at 2.70 Å) [InBr₆ octahedron, angles 85 to 95°]", "I": "2 Br at 2.71 Å (173° apart)", "Br1": "1 In at 2.70 Å and 1 I at 2.71 Å (In–Br–I 110°)", "Br2": "2 In at 2.68 and 2.70 Å (91° apart)"}, "shortest_distances_of_other_pairs_Å": {"In–In": 3.83}, "lowest_mixture_of_other_formulas": [{"formula": "InBr3", "space_group": "C2/m", "share_of_atoms": 0.667, "formation_energy_eV_per_atom": -1.007, "structure_is_from": "the Materials Project"}, {"formula": "IBr", "space_group": "Cmcm", "share_of_atoms": 0.333, "formation_energy_eV_per_atom": -0.07, "structure_is_from": "the Materials Project"}], "energy_above_that_mixture_meV_per_atom": 56}, "structure": {"cell": {"a": 8.067, "b": 17.681, "c": 6.705, "beta": 97.66}, "sites": [["In", "4e", 0, 0.0524, 0.25], ["I", "4e", 0, 0.6559, 0.25], ["Br", "8f", 0.1718, 0.165, 0.1002], ["Br", "8f", 0.199, 0.0507, 0.6044]], "relaxed_in": "r²SCAN+rVV10", "before_relaxation": {"source": "a calculated one from the Alexandria database", "space_group": "C2/c", "cell": {"a": 8.195, "b": 19.091, "c": 6.915, "beta": 94.99}, "sites": [["In", "4e", 0, 0.0506, 0.25], ["I", "4e", 0, 0.6508, 0.25], ["Br", "8f", 0.1796, 0.1575, 0.1071], ["Br", "8f", 0.1918, 0.0474, 0.5911]]}}, "notes_on_the_results": {"notes": ["Through its 6 Br, In shares edges with 2 In. That count leaves out I.", "The strongest bonds, judged by their lengths, form layers, and the shortest contact between those is Br–Br at 3.59 Å.", "No moments survive from a start with parallel spins.", "The band gap is indirect, from a point near k = (0.06, 1, 0.26) to a point near k = (0.43, 0, 0.08). The least direct gap lies at a point near k = (0.5, 0.06, 0.43). Here k is in the reciprocal axes of the conventional cell."]}, "run_times": {"relaxation_and_ground_state": ["The learned potential PET-MAD, first guess at the structure, which DFT may not use (12 atoms): 15 s on 4 vCPUs (AMD EPYC).", "r²SCAN+rVV10 single point, 2 runs (12 atoms): 16 s (16 k-points) and 24 s (24 k-points, spin-polarised) on 4 vCPUs (Intel Xeon).", "r²SCAN+rVV10 relaxation, 2 runs (12 atoms): 7 s (90 k-points, 2 steps) and 14 s (24 k-points, 10 steps) on 16 vCPUs (AMD EPYC).", "r²SCAN+rVV10 single point with band energies, 3 runs (12 atoms, 24 k-points): from 6 s (bands at 38 k-points) to 16 s (bands at 68 k-points) on 16 vCPUs, summing to 32 s.", "r²SCAN+rVV10+SOC single point with band energies, 2 runs (12 atoms, 16 k-points): 8 s (bands at 12 k-points) and 25 s (with a search for the band edges over many further k-points) on 16 vCPUs.", "Together these used 27 vCPU-minutes."]}}